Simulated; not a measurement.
{"formula": "Fe3Ru", "space_group": "P4/mmm", "property": "optical response and colour of a metal", "method": {"name": "r²SCAN", "program": "dft", "known_error": "In our tests on 21 metals, its reflectance near 633 nm missed the measured one by 4 percentage points in the median, but by 19 to 28 in copper, TiN and AuAl₂, and in an earlier test by 38 in VN."}, "notes": ["The spectrum is that of independent particles, without local fields or spin–orbit coupling. The free electrons' damping isn't calculated, but taken as 0.1 eV. The transitions between bands are smeared by 0.1 eV, and their lifetimes, which would smooth peaks and dips, are left out.", "A reflectance is a flat surface's at normal incidence, and the colour is that of its mirror reflection in daylight. They and ε are means over polarisations. The film is free-standing and has that mean ε, and the sunlight is AM1.5G. The sphere is far smaller than the wavelength, and a value for a range is a mean over photon energy. The dip is the lowest clear local minimum from 390 to 750 nm, and its place is only rough.", "These are the figures of the magnetic order that is given, and can change much with that order. The plasma energy and colour can be far off if the moments are false.", "The lowest plasmon is taken as the first energy at which ε₁ rises through zero with an ε₂ under 2, or under 5 if that zero is sharp. The strongest peak of energy loss can lie far higher. Over 8 eV ε₁ often grazes zero, so the plasmon can be many eV wide, and another zero could have counted. Its energy hasn't been tested against measurement.", "The remaining notes are on the crystal's structure and ground state.", "r²SCAN puts the magnetic metals Cr, Fe and Co too low in energy beside many of their compounds, so one that has been made can seem unstable, most of all where that element is among its competing phases.", "r²SCAN can give a metal moments that are too large, or that the real one lacks, and can choose the wrong order."], "structure": {"cell": {"a": 2.906, "c": 5.873}, "sites": [["Fe", "1a", 0, 0, 0], ["Fe", "2h", 0.5, 0.5, 0.2438], ["Ru", "1b", 0, 0, 0.5]], "relaxed_in": "r²SCAN", "starting_structure": "a calculated one from the Alexandria database"}, "values": {"unscreened_plasma_energy_of_free_electrons_eV": 4.72, "least_unscreened_plasma_energy_over_polarisations_eV": 4.33, "polarisation_of_plasmon_and_onset": "across c", "lowest_plasmon_eV": 14.7, "interband_onset_eV": null, "reflectance_percent": {"450 nm": 55, "550 nm": 56, "633 nm": 58, "650 nm": 58}, "permittivity_at_633_nm": {"ε1": 0.1, "ε2": 26}, "dip_in_reflectance": {"wavelength_nm": 480, "reflectance_percent": 55}, "interband_ε2": {"0.5 eV": 64, "0.75 eV": 57, "1 eV": 44, "1.25 eV": 37, "1.5 eV": 32, "2 eV": 26, "3 eV": 25, "5 eV": 7.4}, "colour_CIELAB": {"L*": 80, "a*": 1, "b*": 1, "C*": 2}, "sunlight_absorbed_by_an_opaque_piece_percent": 38, "daylight_through_a_10_nm_film_percent": 18, "width_of_hyperbolic_range_eV": 0.0, "absorption_of_a_small_sphere_in_water_um2_per_um3": {"400 to 700 nm": 11, "700 to 1350 nm": 4.1}, "mean_interband_ε2_from_800_to_2500_nm": 46}, "ground_state": {"method": "r²SCAN", "program": "dft", "energy_above_hull_meV_per_atom": 16, "magnetic_order": "ferromagnetic"}, "notes_on_the_results": {"notes": ["The free electrons' plasma energy is 4.72 eV (4.9 across c and 4.3 along c). The plasmon is given for light polarised across c, where the crystal conducts best. That polarisation's ε₁ first rises through zero at 2.20 eV, but with an ε₂ of 23 that is too damped to count as a plasmon. The lowest zero that is sharp, or has little loss, is the plasmon at 14.70 eV. By axis, the lowest plasmons are: none under 8 eV (a zero at 2.20 eV is too damped) across c and 7.59 eV (a zero at 1.64 eV is too damped) along c.", "For light polarised across c, the ε₂ of the transitions between bands is already over 1 at 0.3 eV, the lowest energy that is looked at, so no onset is given. A clear window, in which it stays under 1 just above the plasmon, is looked for only where the plasmon lies under 5 eV.", "At 633 nm, by axis, ε is −0.32 + 27i across c and 0.93 + 26i along c.", "The absorption of a small sphere of it in water has no strong, clear peak between 0.5 and 5 eV, but rises to 63 μm² per μm³ by 5 eV. The sphere's plasmon needs ε₁ near −3.5 and a small ε₂.", "From 1.85 eV to 2.20 eV, ε₁ is negative for one polarisation and positive for another, and that is the widest of several such stretches. But to count as hyperbolic it has to be larger in size than ε₂ in both, and no such range is 0.05 eV wide. Within that stretch it comes nearest at 2.08 eV, where ε is −1.0 + 25i across c and 1.0 + 25i along c."]}, "run_times": {"this_property": ["r²SCAN single point with independent-particle optics (4 atoms, 4,096 k-points, 75 bands, k·p interpolation between the k-points, spin-polarised): 4.4 min on 4 vCPUs (Intel Xeon)."]}}